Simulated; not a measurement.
{"series": "Guests making the same hops into vacancies of amorphous Ru₈₀P₂₀, in which only the guest changes", "guest": "Li", "host": "amorphous Ru₈₀P₂₀", "what": "One Li atom on a site of Ru, hopping into a vacancy of that site's element beside it. A real glass needn't diffuse by vacancies, which can close up, above all when it's warm.", "method": "Plane-wave PAW DFT in our DFT code, in neutral cells at the host's own lattice, with a Gaussian smearing of 0.1 eV and no vibrational terms. r²SCAN relaxed the atoms to about 0.025 eV/Å, and ran climbing-image elastic bands to 0.06, at the one k-point (¼, ¼, ¼) and without the program's default test that a top has only one unstable direction. Its energies are single points with a search for lower electronic states, on a shifted 2×2×2 mesh, with a smooth cutoff centred on 510 eV, and are extrapolated to no smearing. PBEsol and RPBE have the same structures, scaled to the host's volume in that functional, with no relaxation or search of their own, so a very low barrier can come out negative. They start from r²SCAN's state, or for a foreign guest from V to Ni afresh, with a moment on it.", "search": "The learned potential PET-MAD-S 1.6 tried 96 random vacancies, each with up to three of its nearest like atoms. 89 stayed open at both ends of a hop with a barrier, and each took its easiest such hop. r²SCAN ran 12 of them for the host's own atom, and these are among those that it confirmed. So they aren't a fair sample of all its sites, and probably favour that atom over a guest. A guest starts from that atom's band. The potential also relaxed three bowed paths for it, and r²SCAN ran the lowest that went another way, if that was about as low. Other neighbours' hops, and the vacancy's way back round the guest, weren't tried.", "definitions": "The substitution energy is that of exchanging a host atom for the guest, with both elements as reservoirs. It and the binding count from any lower state to which the host relaxed once its atom was put back (host_settled_by_eV). A vacancy's formation energy is against its own element too. The binding is positive where the guest makes the vacancy cheaper to form. The barrier is the path's top over its start. The activation over the host's own atom is the guest's barrier, less that atom's on the same hop and less the binding. An element's reference is its crystal, relaxed in each functional: body-centred cubic Li; hexagonal close-packed Ru. A rate is (kT/h) exp(−barrier/kT), with that prefactor assumed, for a guest that is already at the start. It ignores the hop back, and so is no rate of diffusion. Neighbours lie within 0.45 Å of the sum of the two covalent radii. Charges and volumes are Bader's, and are null where the program warned of unstable basins at or beside the guest, and for Be, whose charges proved erratic. Moments are Hirshfeld's, and in a host that is otherwise no magnet a small one on the cell alone may be an artefact. atoms_near lists those within 3.6 Å of the guest, by their x, y and z from it in Å. band is at the one k-point, and gives each image's distance of the guest from its start in Å, and its energy in eV. Of the other bands, an unfinished one was usually stopped as too high, so its top is no saddle, and one to no well ends under 0.05 eV below its top. band's_warnings are the program's own codes. estimated_change_at_a_relaxed_volume_eV comes from the pressures and the bulk modulus, and isn't included in any value.", "lab_check": "This missed its check. In 16 cases in Pd–Cu–Si and Fe–Ni–B glasses, changes between guests in the main method's mean activation over the host's own atom were set against those in measured activation energies of diffusion (as tabulated by Faupel et al., Rev. Mod. Phys., 2003). They were off by a mean of 0.92 eV, or 105% of their measured size, and 20 of the 45 over 0.3 eV had the right sign. No barrier, binding, substitution energy or vacancy's energy was checked by itself.", "known_errors": "Sites differ, and one guest's barriers in one host scatter by a median 60% of their mean. A missed path leaves a barrier too high. Twice as many bowed paths from another seed moved 48 barriers by a mean of 0.000 eV (0.0% of their mean size). Going from the one k-point to the mesh moved 1309 barriers of voids and vacancies by a mean of 0.05 eV (5% of their mean size), and a 3×3×3 mesh then moved 16 voids' barriers by a mean of 0.02 eV (1% of their mean size). VASP's r²SCAN, on the same structures, differed from 23 barriers by a mean of 0.005 eV (0.5% of their mean size). The test of a top's order left 13 voids' barriers unchanged, 12 of them in metallic glasses. Three more, in trial cells of nitrides, gave no comparison, as the repeat found a lower start. No larger cell was tried.", "the_host": {"cells": "3 periodic cells with no surface, chosen from four or five for a low energy and no strong Bragg peak, though so small a cell can be partly ordered or demixed. Learned potentials quenched them from the melt (NEP89, under 1 GPa, at about 2 and 40 K/ps). The learned PET-MAD-S 1.6 annealed each briefly and kept whichever of 500 or more local disturbances, swaps of unlike atoms among them, lowered it, and r²SCAN relaxed it to about zero stress. Such a glass can still settle further, and a deposited film can be more porous, less pure or crystalline.", "atoms_in_a_cell": {"P": 20, "Ru": 80}, "in_r²SCAN_without_spin": {"density_g_cm3": 10.66, "one_cell's_rough_bulk_modulus_GPa": 290, "states_at_the_Fermi_level_per_eV_and_atom": 0.82, "mean_Bader_charges_e": {"P": -0.18, "Ru": 0.04}}}, "over_the_hops": {"on_Ru_sites": {"substitution_energy_eV": {"count": 4, "mean": {"r²SCAN": -0.12, "PBEsol": 0.01, "RPBE": -0.1}, "r²SCAN's_range": [-0.5, 0.1], "r²SCAN's_standard_error": 0.13, "methods'_agreement_beyond_0.05_eV": {"on_each_member's_sign": {"agree": 2, "disagree": 1, "too_close_to_tell": 1}, "on_each_pair's_order": {"agree": 5, "disagree": 0, "too_close_to_tell": 1}}}, "binding_to_the_vacancy_eV": {"count": 2, "mean": {"r²SCAN": 0.12, "PBEsol": 0.13, "RPBE": 0.13}, "r²SCAN's_range": [0.07, 0.17], "r²SCAN's_standard_error": 0.05, "methods'_agreement_beyond_0.05_eV": {"on_each_member's_sign": {"agree": 2, "disagree": 0}, "on_each_pair's_order": {"agree": 1, "disagree": 0}}}, "barrier_eV": {"count": 2, "mean": {"r²SCAN": 0.45, "PBEsol": 0.37, "RPBE": 0.42}, "r²SCAN's_range": [0.34], "r²SCAN's_standard_error": 0.11, "methods'_agreement_beyond_0.05_eV": {"on_each_member's_sign": {"agree": 2, "disagree": 0}, "on_each_pair's_order": {"agree": 1, "disagree": 0}}}, "activation_over_the_host's_own_atom_eV": {"count": 2, "mean": {"PBEsol": -0.98, "RPBE": -0.81}, "r²SCAN's_range": [-0.4], "r²SCAN's_standard_error": 0.44, "methods'_agreement_beyond_0.05_eV": {"on_each_member's_sign": {"agree": 2, "disagree": 0}, "on_each_pair's_order": {"agree": 1, "disagree": 0}}}}}, "hops": [{"hop": 1, "cell": 1, "between_sites_of": "Ru", "barrier_eV": {"PBEsol": 0.52, "RPBE": 0.52}, "end_over_start_eV": {"r²SCAN": 0.03, "PBEsol": 0.0, "RPBE": 0.01}, "substitution_energy_eV": {"r²SCAN": -0.08, "PBEsol": 0.06, "RPBE": -0.05}, "binding_to_the_vacancy_eV": {"r²SCAN": 0.17, "PBEsol": 0.17, "RPBE": 0.18}, "activation_over_the_host's_own_atom_eV": {"PBEsol": -1.43, "RPBE": -1.22}, "barrier_of_the_host's_own_atom_eV": {"PBEsol": 1.78, "RPBE": 1.57}, "vacancy's_formation_energy_with_no_guest_eV": {"r²SCAN": 1.56, "PBEsol": 1.79, "RPBE": 1.5}, "log10_of_the_hop's_rate_per_s": {"100 °C": {"r²SCAN": 5.3, "PBEsol": 5.9, "RPBE": 5.8, "spread": 0.6}, "400 °C": {"r²SCAN": 9.0, "PBEsol": 9.3, "RPBE": 9.2, "spread": 0.3}}, "in_r²SCAN": {"with_no_vacancy": {"distance_from_the_site_Å": 0.2, "neighbours": {"P": {"count": 1, "shortest_Å": 2.41, "mean_Å": 2.41}, "Ru": {"count": 10, "shortest_Å": 2.57, "mean_Å": 2.72}}, "volume_Å³": 2.9, "moment_μB": 0.0}, "at_the_start": {"neighbours": {"P": {"count": 1, "shortest_Å": 2.42, "mean_Å": 2.42}, "Ru": {"count": 10, "shortest_Å": 2.54, "mean_Å": 2.77}}, "volume_Å³": 3.0, "moment_μB": 0.0, "atoms_near": "P 0.64 -1.61 -1.69; Ru 1.80 -1.76 0.35; Ru -0.85 1.89 -1.48; Ru -1.72 1.68 0.91; Ru 1.32 0.41 2.18; Ru -0.67 -2.45 0.88; Ru -1.33 -0.58 -2.33; Ru -2.68 -0.89 0.19; Ru 2.90 0.80 -0.07; Ru -1.38 -0.19 2.75; Ru 1.42 1.75 -2.15; P -0.10 2.10 2.66"}, "at_the_top": {"neighbours": {"P": {"count": 1, "shortest_Å": 2.66, "mean_Å": 2.66}, "Ru": {"count": 6, "shortest_Å": 2.4, "mean_Å": 2.6}}, "volume_Å³": 3.1, "moment_μB": 0.0, "atoms_near": "Ru 0.77 -0.88 2.10; Ru -1.45 0.72 -1.80; Ru 2.43 -0.45 -0.27; Ru -2.41 0.44 0.64; Ru 0.97 0.48 -2.42; P -0.68 0.83 2.43; P 0.05 -2.48 -1.74; Ru 1.26 -2.83 0.21; Ru 2.51 1.16 1.85; P 0.74 3.24 0.24; Ru -1.68 3.00 -0.10; Ru 2.63 2.21 -0.57; Ru -2.01 -1.36 2.56"}, "moving_most_across_the_top": "the guest", "at_the_end": {"neighbours": {"P": {"count": 2, "shortest_Å": 2.39, "mean_Å": 2.45}, "Ru": {"count": 10, "shortest_Å": 2.6, "mean_Å": 2.77}}, "volume_Å³": 2.9, "moment_μB": 0.0}, "jump_Å": 2.49, "neighbours_left_behind": 6, "other_atoms_that_moved_over_1_Å": [], "band": [[0.0, 0.0], [0.2, 0.06], [0.8, 0.38], [1.4, 0.58], [2.2, 0.17], [2.5, 0.08], [2.5, -0.07], [2.5, 0.09], [2.5, 0.07]], "band's_warnings": ["neb_end_point"], "moved_with_spin": false, "rise_in_the_cell's_pressure_from_start_to_top_GPa": 0.14, "estimated_change_at_a_relaxed_volume_eV": {"barrier": 0.0}}}, {"hop": 2, "cell": 1, "between_sites_of": "Ru", "no_barrier": "From both sites the guest relaxed to within 1 Å of one place, so it makes no hop between them.", "no_binding": "The guest's places with and without the vacancy are 1.9 Å apart, so the difference between two sites would count as binding.", "doubts": ["At the start, the guest lies over 1 Å from its place in the hop of the host's own atom."], "substitution_energy_eV": {"r²SCAN": 0.1, "PBEsol": 0.19, "RPBE": 0.08}, "barrier_of_the_host's_own_atom_eV": {"r²SCAN": 0.57, "PBEsol": 0.5, "RPBE": 0.5}, "vacancy's_formation_energy_with_no_guest_eV": {"r²SCAN": 1.53, "PBEsol": 1.74, "RPBE": 1.46}, "in_r²SCAN": {"with_no_vacancy": {"distance_from_the_site_Å": 0.2, "neighbours": {"Ru": {"count": 11, "shortest_Å": 2.47, "mean_Å": 2.7}}, "charge_e": 0.83, "volume_Å³": 2.9, "moment_μB": 0.0}, "at_the_start": {"neighbours": {"P": {"count": 1, "shortest_Å": 2.49, "mean_Å": 2.49}, "Ru": {"count": 9, "shortest_Å": 2.67, "mean_Å": 2.92}}, "charge_e": 0.87, "volume_Å³": 3.5, "moment_μB": 0.0, "cell's_moment_μB": 0.6, "atoms_near": "P -0.26 0.02 -2.48; Ru -0.09 0.67 2.59; Ru 1.88 -0.91 1.85; Ru -0.01 -2.13 -1.86; Ru 0.07 2.86 0.13; Ru -1.01 -1.78 2.02; Ru -1.59 1.79 -1.74; Ru 1.20 1.82 -2.06; Ru 3.13 0.07 -0.30; Ru -2.31 -2.16 -0.26; P -0.23 -3.21 0.28; Ru 2.00 -2.57 -0.23; Ru 2.28 1.76 1.64; Ru 2.29 -0.79 -2.56"}}}, {"hop": 3, "cell": 2, "between_sites_of": "Ru", "barrier_eV": {"r²SCAN": 0.34, "PBEsol": 0.21, "RPBE": 0.31}, "end_over_start_eV": {"r²SCAN": 0.19, "PBEsol": 0.19, "RPBE": 0.18}, "substitution_energy_eV": {"r²SCAN": -0.5, "PBEsol": -0.3, "RPBE": -0.43}, "binding_to_the_vacancy_eV": {"r²SCAN": 0.07, "PBEsol": 0.09, "RPBE": 0.09}, "activation_over_the_host's_own_atom_eV": {"r²SCAN": -0.4, "PBEsol": -0.53, "RPBE": -0.4}, "barrier_of_the_host's_own_atom_eV": {"r²SCAN": 0.67, "PBEsol": 0.65, "RPBE": 0.62}, "vacancy's_formation_energy_with_no_guest_eV": {"r²SCAN": 1.16, "PBEsol": 1.36, "RPBE": 1.12}, "log10_of_the_hop's_rate_per_s": {"100 °C": {"r²SCAN": 8.3, "PBEsol": 10.0, "RPBE": 8.7, "spread": 1.7}, "400 °C": {"r²SCAN": 10.6, "PBEsol": 11.6, "RPBE": 10.8, "spread": 1.0}}, "in_r²SCAN": {"with_no_vacancy": {"distance_from_the_site_Å": 0.3, "neighbours": {"P": {"count": 1, "shortest_Å": 2.47, "mean_Å": 2.47}, "Ru": {"count": 11, "shortest_Å": 2.64, "mean_Å": 2.83}}, "charge_e": 0.85, "volume_Å³": 3.1, "moment_μB": 0.0}, "at_the_start": {"neighbours": {"P": {"count": 2, "shortest_Å": 2.52, "mean_Å": 2.65}, "Ru": {"count": 10, "shortest_Å": 2.65, "mean_Å": 2.87}}, "charge_e": 0.86, "volume_Å³": 3.2, "moment_μB": 0.0, "atoms_near": "P 1.10 2.27 0.13; Ru -2.10 1.22 -1.05; Ru -1.44 -2.01 0.96; Ru 1.37 -2.09 1.18; P -2.34 -1.14 -0.97; Ru 2.78 0.05 0.23; Ru -0.01 -2.44 -1.36; Ru 1.10 1.31 2.25; Ru -0.89 -0.43 -2.70; Ru -0.97 2.70 0.94; Ru -0.59 -0.76 2.97; Ru -2.74 0.67 1.43; Ru -0.23 2.05 -2.52; P -1.13 1.44 2.96"}, "at_the_top": {"neighbours": {"P": {"count": 2, "shortest_Å": 2.51, "mean_Å": 2.61}, "Ru": {"count": 7, "shortest_Å": 2.41, "mean_Å": 2.75}}, "charge_e": 0.85, "volume_Å³": 3.1, "moment_μB": 0.0}, "moving_most_across_the_top": "the guest", "at_the_end": {"neighbours": {"P": {"count": 3, "shortest_Å": 2.42, "mean_Å": 2.55}, "Ru": {"count": 7, "shortest_Å": 2.4, "mean_Å": 2.74}}, "volume_Å³": 3.0, "moment_μB": 0.0}, "jump_Å": 2.17, "neighbours_left_behind": 7, "other_atoms_that_moved_over_1_Å": ["P 1.1"], "band": [[0.0, 0.0], [0.1, 0.03], [0.5, 0.12], [1.1, 0.26], [1.4, 0.33], [1.8, 0.3], [2.1, 0.2], [2.2, 0.14]], "moved_with_spin": false, "rise_in_the_cell's_pressure_from_start_to_top_GPa": -0.46, "estimated_change_at_a_relaxed_volume_eV": {"barrier": -0.02}}}, {"hop": 4, "cell": 3, "between_sites_of": "Ru", "no_barrier": "The guest hardly rests at its start, as its path rises by under 0.05 eV, on the band or in the single points.", "no_binding": "The pair falls from its start with hardly any barrier, so that is no resting place.", "substitution_energy_eV": {"r²SCAN": 0.01, "PBEsol": 0.1, "RPBE": 0.01}, "barrier_of_the_host's_own_atom_eV": {"r²SCAN": 1.0, "PBEsol": 0.92, "RPBE": 0.97}, "vacancy's_formation_energy_with_no_guest_eV": {"r²SCAN": 1.51, "PBEsol": 1.84, "RPBE": 1.46}, "in_r²SCAN": {"with_no_vacancy": {"distance_from_the_site_Å": 0.2, "neighbours": {"P": {"count": 1, "shortest_Å": 2.32, "mean_Å": 2.32}, "Ru": {"count": 9, "shortest_Å": 2.39, "mean_Å": 2.65}}, "charge_e": 0.83, "volume_Å³": 2.7, "moment_μB": 0.0}, "at_the_start": {"neighbours": {"P": {"count": 1, "shortest_Å": 2.33, "mean_Å": 2.33}, "Ru": {"count": 9, "shortest_Å": 2.4, "mean_Å": 2.77}}, "charge_e": 0.83, "volume_Å³": 3.0, "moment_μB": 0.0, "atoms_near": "P 1.38 -0.99 1.59; Ru -1.18 2.02 -0.55; Ru -0.86 -0.67 -2.27; Ru -0.92 -0.48 2.34; Ru 1.11 -2.12 -0.98; Ru 1.62 2.22 -0.39; Ru 1.42 1.30 2.24; Ru 2.49 0.17 -1.63; Ru -2.92 0.40 0.79; P -2.69 0.51 -1.43; Ru 0.36 1.68 -2.63; Ru -1.32 2.08 2.09; Ru 0.06 -2.88 1.66"}}}], "run_times": ["r²SCAN relaxations and elastic bands in our DFT code, for a hop into a vacancy, 4 runs (99 atoms): 25 to 40 s each on one H200.", "searches for lower electronic states, and single points in r²SCAN, PBEsol and RPBE, in our DFT code, 6 runs (99 to 100 atoms): 35 to 132 s each on one H200.", "a search for paths on the learned potential PET-MAD-S 1.6, 4 runs (99 atoms): 39 to 935 s each on 4 vCPUs (AMD EPYC, Intel Xeon).", "r²SCAN relaxations and elastic bands in our DFT code, for a hop into a vacancy, 4 runs (99 atoms): 14 to 42 s each on one H100.", "searches for lower electronic states, and single points in r²SCAN, PBEsol and RPBE, in our DFT code, 9 runs (99 to 100 atoms): 32 to 111 s each on one H100.", "r²SCAN relaxations in our DFT code, of a guest on the host's site, 4 runs (100 atoms): 116 to 242 s each on 8 vCPUs (AMD EPYC, AMD EPYC 9755).", "r²SCAN relaxation of an element's crystal in our DFT code, 2 runs (1 to 2 atoms): 8 to 12 s each on 8 vCPUs (AMD EPYC).", "PBEsol relaxation of an element's crystal in our DFT code, 2 runs (1 to 2 atoms): 7 to 9 s each on 8 vCPUs (AMD EPYC).", "RPBE relaxation of an element's crystal in our DFT code, 2 runs (1 to 2 atoms): 6 to 8 s each on 8 vCPUs (AMD EPYC)."]}